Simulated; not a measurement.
{"formula": "Ti2PdPtSn2", "space_group": "Pm", "property": "band gap", "method": {"name": "HSE06, without phonons or spin–orbit coupling, but for the values that name the coupling", "program": "dft", "known_error": "In our tests on nine compounds of Pd, Pt or Ir without moments, none an oxide, fluoride or chloride, HSE06 missed the measured gap by 0.3 eV on average, either way."}, "notes": ["The change that spin–orbit coupling makes to the gap is from HSE06 made self-consistent with it.", "Coordinates of k are in the reciprocal axes of the conventional cell."], "values": {"band_gap_eV": 0.92, "gap_type": "indirect", "valence_top_at": "Γ", "conduction_bottom_at": "zone-boundary point k = (0.5, 0.5, −0.5)", "least_direct_gap_eV": 0.98, "least_direct_gap_at": "Γ", "band_gap_with_spin_orbit_eV": 0.88, "least_direct_gap_with_spin_orbit_eV": 0.95}, "structure": {"cell": {"a": 7.569, "b": 4.37, "c": 14.491, "beta": 100.01}, "sites": [["Ti", "1a", 0, 0, 0], ["Ti", "1a", 0.2484, 0, 0.75], ["Ti", "1a", 0.4976, 0, 0.4989], ["Ti", "1a", 0.7495, 0, 0.2496], ["Ti", "1b", 0.0032, 0.5, 0.5011], ["Ti", "1b", 0.2516, 0.5, 0.2509], ["Ti", "1b", 0.501, 0.5, 1.0001], ["Ti", "1b", 0.7529, 0.5, 0.7509], ["Pd", "1a", 0.0631, 0, 0.1878], ["Pd", "1a", 0.5629, 0, 0.6876], ["Pd", "1a", 0.8129, 0, 0.4376], ["Pd", "1b", 0.5629, 0.5, 0.1877], ["Pt", "1a", 0.3131, 0, 0.9378], ["Pt", "1b", 0.063, 0.5, 0.6878], ["Pt", "1b", 0.3127, 0.5, 0.4375], ["Pt", "1b", 0.8132, 0.5, 0.9379], ["Sn", "1a", 0.1218, 0, 0.374], ["Sn", "1a", 0.3757, 0, 0.1266], ["Sn", "1a", 0.6248, 0, 0.8738], ["Sn", "1a", 0.8719, 0, 0.6238], ["Sn", "1b", 0.1261, 0.5, 0.8756], ["Sn", "1b", 0.3791, 0.5, 0.6262], ["Sn", "1b", 0.6285, 0.5, 0.3749], ["Sn", "1b", 0.8763, 0.5, 0.1268]], "relaxed_in": "r²SCAN", "starting_structure": "a calculated one from the Open Quantum Materials Database"}, "ground_state": {"method": "r²SCAN", "program": "dft", "energy_above_hull_meV_per_atom": 1, "band_gap_eV": 0.71, "band_gap_with_spin_orbit_eV": 0.65, "magnetic_order": "none"}, "run_times": {"this_property": ["HSE06 single point with band energies (24 atoms, 36 k-points, bands at 4 k-points): 78 s on 32 vCPUs (AMD EPYC).", "HSE06 single point with band energies (24 atoms, 8 k-points, bands at 1 k-point): 28 s on 16 vCPUs (AMD EPYC).", "HSE06+SOC single point with band energies (24 atoms, 8 k-points, bands at 1 k-point): 1.8 min on 32 vCPUs (AMD EPYC).", "Together these used 1.8 vCPU-hours."]}}